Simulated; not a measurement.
{"property": "structure and energy of a dislocation's core", "host": "Ta", "host_structure": "bcc", "dislocation": "1/2⟨111⟩ edge dislocation", "burgers_vector": "1/2⟨111⟩, 2.84 Å long", "line": "⟨112⟩", "glide_plane": "{110}", "series": "The 1/2⟨111⟩ edge dislocation by host and by form, and the dislocations of Ta.", "cell": "A periodic cell of 609 atoms, 8.0 Å long along the line, has two straight dislocations of opposite sign. Each lies 25 Å from the nearest other, and the cell was strained to cancel its mean normal stresses across the line, which leaves shear stresses of up to 0.2 GPa.", "method": "Plane-wave PAW DFT, at 0 K, with no vibrations or spin–orbit coupling. Every run has a cutoff of 330 eV (the middle of its fade, and below the program's default for many elements), with the DFT code's larger frozen core for Ta, and Gaussian smearing of 0.25 eV. PBEsol relaxed the structures, at its own lattice. The values in r²SCAN and RPBE are single points on those, scaled to each one's own volume. Each supercell's energy follows the DFT code's search for lower electronic states, magnetic ones included. Forces are under 0.005 eV/Å on a 1×1×2 k-mesh that is shifted by a quarter step. The final energies are on eighteen shifted meshes, of 1×1×3 in PBEsol, r²SCAN and RPBE. Their mean stands for one with 3×3 points across the line, and four times as many along it as each has.", "search": "Classical potentials, fitted to other crystals of this sort or to this one, relaxed 60 starts from elasticity, some after heating. DFT relaxed 2 of their lowest results. Only neutral cells of this period were tried.", "definition": "Energies are for each Å of one dislocation, as the mean of the two. The excess is over the same atoms in the perfect crystal, and depends on this cell. The core's energy is that less the array's anisotropic elastic energy, such that a lone dipole of width d along x has 2 E_core + 2 K ln(d/b). So it depends on the choice of b as the core's radius. The excess volume is the cell's over the crystal's for the same atoms, at the crystal's length along the line. It includes the change that would cancel the final meshes' mean normal stresses across the line, by linear elasticity.", "known_errors": "Three cores were compared with electron micrographs, within a check that failed on semiconductors. r²SCAN makes Al's Lomer core compact, as seen. In PBEsol, Ti's prismatic edge is 7% too narrow, and the partials of Al's 60° dislocation are 24% too far apart (18–36% by other fits, with 30% allowed). Energies, bond lengths and all other cores, including every bcc one, are unchecked. In 24 cores of bcc metals, a cell with about a third fewer atoms changed the core's energy by 0.02 eV/Å (4%) on average. Those tests of size had coarser k-meshes. The structure and its widths are from the relaxation's coarse mesh. In 58 tests of r²SCAN, PBEsol and RPBE on small cells, these settings gave forces within 0.5% of those at 600 eV with the default cores.", "excess_energy_eV_per_ang": {"PBEsol": 1.124, "r²SCAN": 1.117, "RPBE": 1.079}, "agreement": "They span 0.045 eV/Å, or 4% of their mean size.", "in_PBEsol": {"core_energy_eV_per_ang": 0.338, "elastic_energy_eV_per_ang": 0.786, "prefactor_K_eV_per_ang": 0.42, "excess_volume_ang3_per_ang": 1.6, "crystal": {"lattice_ang": {"a": 3.282}, "stiffness_GPa": {"C11": 284, "C12": 166, "C44": 74}}}, "structure_in_PBEsol": {"about": "z is along the line, and y normal to {110}. The atoms nearest to a core are given as element, x, y and z in Å from its middle, and Löwdin charge in e (less the cell's mean).", "cell_ang": [[41.24, 0.0, 0.0], [0.5, 32.53, -2.68], [0.0, 0.0, 8.04]], "one of the two cores": {"atoms_unlike_the_crystal's_by_common_neighbour_analysis_in_8.04_ang_of_line": {"other": 13}, "least_and_greatest_Voronoi_volume_percent_over_the_crystal's": [-3.7, 11.0], "x_ang_at_which_the_edge_component's_slip_reaches_10_25_50_75_and_90_percent": [-7.6, -3.6, 0.0, 3.6, 7.7], "atoms": ["Ta -0.01 -0.58 0.01 -0.04", "Ta 0.84 -0.59 2.79 -0.03", "Ta -0.86 -0.59 5.27 -0.03", "Ta 1.71 -0.58 5.53 -0.03", "Ta -1.73 -0.58 2.52 -0.04", "Ta 0.55 1.85 1.37 0.05", "Ta -0.57 1.86 6.68 0.05", "Ta 1.61 1.85 4.09 0.04", "Ta -1.63 1.86 3.96 0.04", "Ta 2.58 -0.54 0.18 -0.03", "Ta -2.60 -0.54 7.87 -0.03", "Ta -0.01 -3.00 4.03 -0.02", "Ta 0.90 -2.99 6.73 -0.02", "Ta -0.91 -2.99 1.33 -0.02", "Ta 2.65 1.88 6.78 0.03", "Ta -2.67 1.89 1.27 0.03", "Ta 1.80 -2.96 1.39 -0.02", "Ta -1.81 -2.96 6.67 -0.01", "Ta 3.45 -0.48 2.84 -0.03", "Ta -3.47 -0.47 5.22 -0.03", "Ta 2.70 -2.92 4.08 0.00", "Ta -2.71 -2.92 3.98 0.00", "Ta 0.49 4.11 5.37 0.00", "Ta -0.51 4.11 2.68 0.00", "Ta 3.69 1.94 1.40 0.02", "Ta -3.71 1.95 6.65 0.02", "Ta 4.33 -0.41 5.48 -0.02", "Ta -4.34 -0.39 2.57 -0.02", "Ta 1.49 4.12 0.02 0.01", "Ta -1.51 4.13 8.03 0.01", "Ta 3.60 -2.87 6.76 0.00", "Ta -3.61 -2.86 1.30 0.01", "Ta 2.49 4.14 2.71 0.01", "Ta -2.51 4.15 5.34 0.01", "Ta 4.70 2.00 4.07 0.01", "Ta -4.72 2.01 3.98 0.01", "Ta 5.22 -0.34 0.10 -0.02", "Ta -5.23 -0.33 7.95 -0.02", "Ta 4.50 -2.81 1.40 0.01", "Ta -4.51 -2.80 6.65 0.01"]}}, "run_times": ["PBEsol relaxations of a clean dipole's atoms and cell, in the DFT code, 2 runs (609 atoms): 232 to 252 s each on one H200.", "PBEsol single point of a clean dipole, with a search for lower electronic states, in the DFT code, 18 runs (609 atoms): 149 to 160 s each on one H100.", "r²SCAN single point of a clean dipole, with a search for lower electronic states, in the DFT code, 18 runs (609 atoms): 267 to 282 s each on one H100.", "RPBE single point of a clean dipole, with a search for lower electronic states, in the DFT code, 18 runs (609 atoms): 161 to 174 s each on one H100."]}